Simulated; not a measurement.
{"formula": "LaPuBr5", "space_group": "P2_1/m", "property": "electric field gradients and quadrupole couplings", "method": {"name": "r²SCAN+rVV10", "program": "dft", "known_error": "In our tests on 74 crystals, none a known magnet or with a U, 83 quadrupole couplings lay typically 10% from the measured ones, but small ones can be far off, and in four salts with nearly degenerate d orbitals Fe's Mössbauer splittings were mostly 1.6 to 3 times too large."}, "notes": ["The gradients are for atoms at rest. Vzz is the tensor's principal value of largest size. A coupling is the size of eQVzz/h, for the isotope's tabulated quadrupole moment Q (Stone, IAEA, INDC(NDS)-0833, 2021). A site's number counts its element's sites in the structure's order.", "Spin–orbit coupling is left out, which can move the gradients at and beside Pu. In our tests it moved some heavy elements' by next to nothing, and Bi's in Bi₂Se₃ by over half.", "The gradients are those of the magnetic state, whose order, uneven filling of the orbitals or slight distortion can give a site a gradient or an asymmetry that the structure's symmetry forbids. Where it makes a site's atoms differ, the largest is given. An NQR line leaves out the hyperfine field of that order, which would split it.", "The remaining notes are on the crystal's structure and ground state.", "A partly filled 5f shell has several states in r²SCAN, and a calculation can end in one that is up to 0.1 eV per atom above the lowest, with another gap and another ranking of the magnetic orders.", "r²SCAN puts the filled 5f levels of plutonium too high and the empty ones too low, so the real gap may be much wider than r²SCAN's, as it was by 1.5 to 2 eV in our tests of three dioxides.", "The ground state's two gaps alone don't show whether spin–orbit coupling has inverted the bands.", "r²SCAN+rVV10 can choose the wrong magnetic order, or give one to a crystal that really has none."], "caution": "Some of these results are doubtful; see the notes after them.", "structure": {"cell": {"a": 7.845, "b": 4.207, "c": 13.465, "beta": 88.52}, "sites": [["La", "2e", 0.0748, 0.25, 0.1596], ["Pu", "2e", 0.5677, 0.25, 0.6548], ["Br", "2e", 0.1715, 0.25, 0.7738], ["Br", "2e", 0.1494, 0.25, 0.377], ["Br", "2e", 0.4528, 0.25, 0.1799], ["Br", "2e", 0.6586, 0.25, 0.4314], ["Br", "2e", 0.8053, 0.25, 0.9891]], "relaxed_in": "r²SCAN+rVV10", "starting_structure": "a calculated one from the Alexandria database"}, "values": {"sites": {"La": {"Vzz_1e21_V_per_m2": -4.48, "asymmetry": 0.65, "isotope": "139La", "quadrupole_coupling_size_MHz": 22.3, "highest_NQR_line_MHz": 4.57}, "Pu": {"Vzz_1e21_V_per_m2": null}, "Br1": {"Vzz_1e21_V_per_m2": -13.0, "asymmetry": 0.72, "Vzz_axis": "at 90° to its shortest bond (to La)", "isotope": "79Br", "quadrupole_coupling_size_MHz": 97.4, "highest_NQR_line_MHz": 52.8}, "Br2": {"Vzz_1e21_V_per_m2": -4.31, "asymmetry": 0.58, "Vzz_axis": "at 56° to its shortest bond (to La)", "isotope": "79Br", "quadrupole_coupling_size_MHz": 32.1, "highest_NQR_line_MHz": 16.9}, "Br3": {"Vzz_1e21_V_per_m2": -4.84, "asymmetry": 0.74, "Vzz_axis": "at 59° to its shortest bond (to La)", "isotope": "79Br", "quadrupole_coupling_size_MHz": 36.1, "highest_NQR_line_MHz": 19.6}, "Br4": {"Vzz_1e21_V_per_m2": -5.99, "asymmetry": 0.61, "Vzz_axis": "at 68° to its shortest bond (to Pu)", "isotope": "79Br", "quadrupole_coupling_size_MHz": 44.7, "highest_NQR_line_MHz": 23.7}, "Br5": {"Vzz_1e21_V_per_m2": -6.05, "asymmetry": 0.95, "Vzz_axis": "along a", "isotope": "79Br", "quadrupole_coupling_size_MHz": 45.2, "highest_NQR_line_MHz": 25.8}}}, "ground_state": {"method": "r²SCAN+rVV10", "program": "dft", "energy_above_hull_meV_per_atom": 21, "magnetic_order": "ferromagnetic", "kind_of_order_is_decided_in_this_method": false}, "notes_on_the_results": {"notes": ["In 10²¹ V/m², Vzz comes out as −18.7 (asymmetry 0.47) at Pu. That isn't given as a value, since the f shell may be partly filled, and this calculation can't be relied on for which of its orbitals are filled.", "By Löwdin's projections, Br1's p orbital along the axis of Vzz holds 1.87 electrons, and the two across it 1.74 each on average; Br4's p orbital along the axis of Vzz holds 1.81 electrons, and the two across it 1.74 each on average; Br5's p orbital along the axis of Vzz holds 1.83 electrons, and the two across it 1.76 each on average. These counts move charge from anions to cations, so they compare only between sites with like neighbours, and to about 0.03 electron. In our tests an imbalance of under 0.2 electron followed the gradient poorly.", "Where the asymmetry is near 1, Vzz's sign and axis say little.", "The remaining notes are on the crystal's structure and ground state.", "The crystal's strongest bonds, judged by their lengths, formed layers before its relaxation, and now form a three-dimensional network.", "The ground state's moments on plutonium are the spins alone, without the orbital moments that spin–orbit coupling brings. The real moments on plutonium, and their order, may be quite different, or they may vanish.", "The magnetic order is undecided, since the lowest states are too close to rank with confidence."]}, "run_times": {"this_property": ["r²SCAN+rVV10 single point with electric field gradients (14 atoms, 100 k-points, spin-polarised): 33 s on 16 vCPUs (AMD EPYC).", "r²SCAN+rVV10 single point (14 atoms, 100 k-points, spin-polarised): 87 s on 16 vCPUs (Intel Xeon).", "Together these used 32 vCPU-minutes."]}}